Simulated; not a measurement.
{"formula": "InSnO2F", "space_group": "P4mm", "property": "effective masses", "method": {"name": "r²SCAN+rVV10 without spin–orbit coupling or phonons, as the bare bands' conductivity masses, averaged over each edge's carriers at 300 K", "program": "The DFT code and BoltzTraP2 26.3.1", "known_error": "In our tests against HSE06 with spin–orbit coupling, r²SCAN's mean masses were 8% off for the electrons of 12 semiconductors and 13% off for the holes of nine, which were mostly too light."}, "notes": ["A carrier's mass is the harmonic mean over directions.", "The distance to the next band is the least at one k-point, among the states within 0.1 eV of the edge.", "The remaining notes are on the crystal's structure and ground state.", "The gap of an oxide of Zn, Cd, In or tetravalent Sn in r²SCAN+rVV10 is often half the real one."], "values": {"electron_mass_mₑ": 0.42, "electron_masses_by_direction_mₑ": {"in the ab plane": 0.47, "along c": 0.35}, "electron_density_of_states_mass_mₑ": 0.42, "effective_density_of_conduction_states_at_300_K_per_cm3": 6.8e+18, "conduction_bottom_at": "Z", "distance_to_the_next_conduction_band_eV": 2.56, "hole_mass_mₑ": 1.8, "hole_masses_by_direction_mₑ": {"in the ab plane": 1.4, "along c": 3.9}, "hole_density_of_states_mass_mₑ": 3.5, "effective_density_of_valence_states_at_300_K_per_cm3": 1.7e+20, "valence_top_at": "R", "distance_to_the_next_valence_band_eV": 2.26}, "structure": {"cell": {"a": 3.966, "c": 4.829}, "sites": [["In", "1a", 0, 0, 0], ["Sn", "1b", 0.5, 0.5, 0.3931], ["O", "2c", 0.5, 0, 0.1491], ["F", "1a", 0, 0, 0.5771]], "relaxed_in": "r²SCAN+rVV10", "starting_structure": "a calculated one from the Open Quantum Materials Database"}, "ground_state": {"method": "r²SCAN+rVV10", "program": "dft", "energy_above_hull_meV_per_atom": 100, "magnetic_order": "none"}, "run_times": {"this_property": ["r²SCAN+rVV10 single point with band energies, 6 runs (5 atoms, 108 k-points): from 8 s (bands at 38 k-points) to 19 s (bands at 273 k-points) on 4 vCPUs (AMD EPYC), summing to 75 s.", "BoltzTraP2, band interpolation and Boltzmann transport (5 atoms, 2 bands, 607 irreducible k-points): 34 s on 4 vCPUs (AMD EPYC).", "Together these used 7.3 vCPU-minutes."]}}